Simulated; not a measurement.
{"formula": "Hf2VAl3", "space_group": "R-3m", "property": "Bader charges", "method": {"name": "r²SCAN, with Bader's analysis of the density", "program": "our DFT code", "known_error": "In our tests on over 100 crystals, our DFT code's and VASP's mean charges of an element differed by 0.01 e in the median, and by about 0.3 e at most, in perchlorates, where our DFT code's match a calculation with all the electrons."}, "notes": ["A Bader charge is not an oxidation state: in a salt it's usually smaller, and in an alloy it also counts how the atoms share the space.", "Our own script averages the atoms' charges, and gives any maximum of the density on a bond between two like atoms of a non-metal or metalloid to those atoms.", "Electrons between the atoms, as in an electride, count as an atom's unless the density has a maximum there.", "The values leave out spin–orbit coupling.", "The remaining notes are on the crystal's structure and ground state.", "r²SCAN can give a metal moments that are too large, or that the real one lacks, and can choose the wrong order."], "values": {"mean_charges_e": {"Hf": 0.95, "V": -0.12, "Al": -0.59}, "mean_basin_volumes_Å3": {"Hf": 17.6, "V": 15.7, "Al": 17.7}}, "structure": {"cell": {"a": 5.273, "c": 12.962}, "sites": [["Hf", "6c", 0, 0, 0.3723], ["V", "3a", 0, 0, 0], ["Al", "9d", 0.5, 0, 0.5]], "relaxed_in": "r²SCAN", "starting_structure": "a calculated one, made by putting other elements into a structure from the Materials Project or the Crystallography Open Database and relaxing it with the learned potential PET-OMat"}, "ground_state": {"method": "r²SCAN", "program": "our DFT code", "energy_above_hull_meV_per_atom": 0, "magnetic_order": "antiferromagnetic"}, "run_times": {"this_property": ["Our DFT code, r²SCAN single point with Bader charges (12 atoms, 500 k-points, spin-polarised): 24 s on 16 vCPUs (AMD EPYC)."]}}